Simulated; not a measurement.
{"formula": "BaNb2O3(PO4)2", "space_group": "R-3c", "property": "dielectric response", "method": {"name": "r²SCAN perturbation theory, at 0 K", "program": "dft", "known_error": "In our tests against measurements, in r²SCAN, electronic permittivities under 5, in transition metals' compounds, were typically 10% off (4 crystals), and static ones from 20 to 40 were 16% off (20, mostly measured at room temperature)."}, "notes": ["The indices and the reflectance, at normal incidence, hold well below the gap and above the vibrations, and the polarisability is by Clausius and Mossotti's relation. A single permittivity is a mean over directions, and the single index and the reflectance follow from the mean electronic permittivity. The principal indices are listed lowest first, and the birefringence is their spread.", "Tensors have x along a and y in the plane of a and b, and a Born tensor is that of the atom at its site's listed position, with a row for each direction of the field. An element's sites are numbered in the structure's order.", "The listed frequencies are harmonic, at Γ and transverse, with each degenerate set given once. Stability away from Γ wasn't calculated.", "The remaining notes are on the crystal's structure and ground state.", "In a wide-gap oxide of Ti, V, Nb, Ta, Mo or W, the gap in r²SCAN is typically 0 to 15% below the measured edge of absorption, by our tests."], "values": {"static_permittivity": 25.5, "electronic_permittivity": 3.8, "ionic_permittivity": 21.7, "refractive_index": 1.95, "principal_refractive_indices": [1.887, 1.98, 1.98], "birefringence": 0.093, "reflectance_below_the_gap": 0.104, "electronic_polarisability_Å3_per_formula_unit": 25.5, "static_permittivity_tensor": [[30.8, 0, 0], [0, 30.8, 0], [0, 0, 15.1]], "electronic_permittivity_tensor": [[3.92, 0, 0], [0, 3.92, 0], [0, 0, 3.56]], "born_charges_e": [{"site": "Ba", "mean": 2.89, "tensor": [[2.57, -0.03, 0], [0.03, 2.57, 0], [0, 0, 3.53]]}, {"site": "Nb", "mean": 7.23, "tensor": [[7.86, -1.66, 0], [1.66, 7.86, 0], [0, 0, 5.99]]}, {"site": "P", "mean": 4.37, "tensor": [[4.49, -0.68, 0], [0.68, 4.49, 0], [0, 0, 4.14]]}, {"site": "O1", "mean": -1.89, "tensor": [[-1.56, 0.09, 0], [-0.09, -1.56, 0], [0, 0, -2.56]]}, {"site": "O2", "mean": -2.79, "tensor": [[-1.24, 0, 0], [0, -5.19, -2.99], [0, -1.53, -1.94]]}, {"site": "O3", "mean": -2.32, "tensor": [[-2.97, -1.14, 1.25], [-1.03, -1.86, 0.65], [0.9, 0.47, -2.14]]}], "infrared_active_frequencies_cm-1": [49, 64, 80, 104, 134, 158, 186, 186, 197, 266, 317, 365, 388, 405, 464, 523, 564, 597, 598, 911, 946, 947, 1031, 1131], "permittivity_that_each_adds": [0.66, 0.05, 2.11, 2.58, 0.76, 4.35, 4.22, 0.09, 3.03, 0.1, 0.52, 0.21, 0.37, 0.01, 0.42, 0.11, 1.24, 0.06, 0.01, 0.25, 0.45, 0.07, 0.0, 0.08], "other_optical_frequencies_cm-1": [45, 64, 98, 105, 142, 156, 175, 180, 189, 205, 206, 214, 227, 273, 318, 319, 342, 392, 407, 408, 446, 446, 464, 549, 555, 556, 564, 599, 600, 946, 947, 990, 1026, 1027, 1031, 1189, 1189, 1191], "highest_polar_longitudinal_frequency_cm-1": 1191}, "structure": {"cell": {"a": 5.089, "c": 59.069}, "sites": [["Ba", "6b", 0, 0, 0], ["Nb", "12c", 0, 0, 0.0656], ["P", "12c", 0, 0, 0.2009], ["O", "12c", 0, 0, 0.1754], ["O", "18e", 0.3856, 0, 0.25], ["O", "36f", 0.0138, 0.4339, 0.3765]], "relaxed_in": "r²SCAN", "starting_structure": "a calculated one from the Materials Cloud three-dimensional crystals database, as copied in the data set Massive Atomic Diversity"}, "ground_state": {"method": "r²SCAN", "program": "dft", "energy_above_hull_meV_per_atom": 0, "magnetic_order": "none"}, "notes_on_the_results": {"notes": ["Of the 21.7 that the ions add to the mean permittivity, 4.35 comes from the vibration at 158 cm⁻¹ (kinetic energy 72% O and 21% Nb), 4.22 from that at 186 cm⁻¹ (76% O and 14% Nb) and 3.03 from that at 197 cm⁻¹ (73% O and 20% Nb). The lowest vibration that adds 0.1 or more is at 49 cm⁻¹ (79% Ba and 16% O), and adds 0.66. The polar vibrations' mean frequency, weighted by what each adds and taken over inverse squares, is 130 cm⁻¹.", "The lowest optical vibration's kinetic energy is 54% Nb, 34% O and 12% P, and the highest one's 58% O and 42% P.", "The structure's symmetry forbids piezoelectricity."]}, "run_times": {"this_property": ["r²SCAN DFPT Γ-point phonons, permittivity and Born charges with their ground state (32 atoms, 25 k-points, further k-points of its own for the field's response): 1.8 min on 16 vCPUs (AMD EPYC)."]}}